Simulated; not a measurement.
{"formula": "Cs2Cu3HfF12", "space_group": "R-3m", "property": "relaxed structure and formation energy", "method": {"name": "r²SCAN+U (U = 3 eV on Cu)", "program": "dft", "known_error": "On oxides, oxysalts and halides of mono- and divalent Cu in our tests, each left out of the fit of its elements' energies, it missed measured formation enthalpies by 0.02 eV per atom on average. Its competing phases and elements may have used one too. Put on one zero, their energies agreed within 0.13 meV per atom in nine of ten, but about one magnetic run in fifty ended in another state."}, "notes": ["A learned potential took the relaxation's first steps, and DFT finished it. No distortion of lower symmetry was looked for, except any that an order of spins or orbitals brings, so the crystal may be unstable against one.", "The values with spin–orbit coupling rest on a further run, with no atom moved and the spins started along c. All the others leave it out.", "The hull is built from a list of measured and predicted phases of these elements, in the same method. Most of those were relaxed by a learned potential and then loosely by DFT, which in a few left the potential's cell as it was.", "The energies of the metals with a U, and of O₂, F₂ and Cl₂, each have a shift that is fitted to measured formation enthalpies.", "A label such as F1 counts that element's sites, in the structure's order.", "The formation energy is relative to bcc Cs, Cu's fitted energy, hcp Hf and F₂'s fitted energy.", "A non-collinear magnetic order, of which none was calculated, may be lower.", "Its gap is called direct or indirect in the zone of the magnetic cell, which is twice as large as the crystal's primitive cell and folds its bands.", "In our tests on five chlorides and bromides, the gap in r²SCAN with a U was up to 1.5 eV too narrow. We have tested no fluoride, whose gap may be several eV too narrow.", "r²SCAN+U can choose the wrong magnetic order, or give one to a crystal that really has none."], "caution": "Some of these results are doubtful; see the notes after them.", "structure": {"cell": {"a": 7.159, "c": 20.383}, "sites": [["Cs", "6c", 0, 0, 0.3963], ["Cu", "9d", 0.5, 0, 0.5], ["Hf", "3a", 0, 0, 0], ["F", "18h", 0.13, 0.87, 0.1808], ["F", "18h", 0.1342, 0.8658, 0.9453]], "relaxed_in": "r²SCAN+U (U = 3 eV on Cu)", "before_relaxation": {"source": "a calculated one from the Materials Cloud three-dimensional crystals database, as copied in the data set Massive Atomic Diversity", "space_group": "R-3m", "cell": {"a": 7.125, "c": 20.569}, "sites": [["Cs", "6c", 0, 0, 0.3961], ["Cu", "9d", 0.5, 0, 0.5], ["Hf", "3a", 0, 0, 0], ["F", "18h", 0.1288, 0.8712, 0.1805], ["F", "18h", 0.1345, 0.8655, 0.9462]]}}, "values": {"formation_energy_eV_per_atom": -2.804, "energy_above_hull_meV_per_atom": 1, "band_gap_eV": 3.15, "gap_is_direct": true, "least_direct_gap_eV": 3.15, "density_g_per_cm3": 4.75, "volume_Å3_per_atom": 16.75, "magnetic_order": "antiferromagnetic", "kind_of_order_is_decided_in_this_method": false, "net_moment_μB_per_formula_unit": 0.0, "formation_energy_with_spin_orbit_eV_per_atom": -2.803, "band_gap_with_spin_orbit_eV": 3.14, "dimensions_of_bonding": 3, "is_polar": false, "nearest_neighbours_Å": {"Cu–F": 1.9, "Hf–F": 2.0, "Cs–F": 3.11}, "neighbours": {"Cs": "15 F at 3.11 to 3.61 Å", "Cu": "6 F (4 at 1.90 and 2 at 2.32 Å) [CuF₆ octahedron, uneven bonds, angles 86 to 94°]", "Hf": "6 F at 2.00 Å [HfF₆ octahedron]", "F1": "2 Cu at 1.90 Å (140° apart) and 2 Cs at 3.11 and 3.48 Å", "F2": "1 Hf at 2.00 Å, 1 Cu at 2.32 Å (Hf–F–Cu 134°) and 3 Cs (1 at 3.44 and 2 at 3.61 Å)"}, "shortest_distances_of_other_pairs_Å": {"Cu–Cu": 3.58, "Cu–Hf": 3.98}, "lowest_mixture_of_other_formulas": [{"formula": "CuF2", "space_group": "P2_1/c", "share_of_atoms": 0.5, "formation_energy_eV_per_atom": -1.878, "structure_is_from": "the Materials Project"}, {"formula": "Cs2HfF6", "space_group": "P-3m1", "share_of_atoms": 0.5, "formation_energy_eV_per_atom": -3.732, "structure_is_from": "the Materials Project"}], "energy_above_that_mixture_meV_per_atom": 1}, "notes_on_the_results": {"notes": ["Another structure of this formula, one built by analogy with a form of Cs₂Cu₃ZrF₁₂, in space group P2_1/m, lies 3 meV per atom below the crystal, which counts as a tie, and its volume is about 6% smaller.", "The magnetic order is undecided, since the lowest states are too close to rank with confidence.", "The gap depends on the order: in r²SCAN+U and on the same k-points, another state, with a net moment of 1.0 μB per formula unit, has a gap that is 0.17 eV narrower.", "In its magnetic order, a distortion shifts atoms by up to 0.02 Å, which is averaged out in the structure that is given.", "Occupations of the d shells' natural orbitals, out of 1 for each spin, with U = 3 eV on Cu: Cu, majority 1.00 × 2, 0.99 × 3 and minority 1.00 × 2, 0.99 × 2, 0.21.", "The electrons with a U may settle in several states, and this is the lowest that a search found in this cell."]}, "run_times": {"relaxation_and_ground_state": ["r²SCAN+U single point, 5 runs (18 atoms): from 10 s (50 k-points, light settings) to 27 s (4×4×4 k-mesh, spin-polarised, light settings) on 4 vCPUs (AMD EPYC), summing to 99 s.", "r²SCAN+U single point, 11 runs (spin-polarised): from 10 s (36 atoms, 25 k-points, light settings) to 2.5 min (36 atoms, 100 k-points) on 16 vCPUs (AMD EPYC), summing to 6.4 min.", "r²SCAN+U search for the lowest filling of the orbitals, 2 runs (spin-polarised, light settings): 57 s (36 atoms, 6 k-points) and 58 s (18 atoms, 2×2×2 k-mesh) on 4 vCPUs (AMD EPYC).", "r²SCAN+U relaxation, 2 runs (spin-polarised): 20 s (18 atoms, 50 k-points, 7 steps) and 62 s (36 atoms, 18 k-points, 6 steps) on 16 vCPUs (AMD EPYC).", "r²SCAN+U single point with band energies, 3 runs (36 atoms, spin-polarised): from 35 s (12 k-points, bands at 11 k-points) to 3.4 min (100 k-points, bands at 69 k-points) on 16 vCPUs (AMD EPYC), summing to 7.1 min.", "r²SCAN+U+SOC single point with band energies (36 atoms, 12 k-points, bands at 11 k-points): 6.3 min on 16 vCPUs (AMD EPYC).", "Together these used 5.9 vCPU-hours."]}}